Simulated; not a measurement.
{"formula": "HfRuP", "space_group": "Pnma", "property": "orbital make-up of the electronic states", "method": {"name": "r²SCAN, with Löwdin's projections of the states", "program": "our DFT code", "known_error": "In our tests on 61 crystals, our DFT code and VASP agreed within 0.05 eV on a centre and 1 point on a share nine times in ten, but another choice of orbitals often changes a share by 10 to 60% of itself, and typically moves a centre by 0.1 eV, or by 0.3 for an early metal's d and 0.7 for a metal's p."}, "notes": ["Our DFT code projects the states on free atoms' orbitals, made orthogonal by Löwdin's method, and our own script averages over energy, so counts and shares are approximate.", "A shell's centre is the mean energy of the middle 80% of its filled states, over all its element's atoms, and its marks are the means around their 10% and 90% points. Its count includes its share of the bonds, so a formally empty shell has one too.", "Energies are from the Fermi level, and states are counted down to −12 eV, or −17 for Hf 5d and P 3p. A shell may have gaps between its marks, so its centre is a mean and needn't be a level. Weight in a distant band can pull a mark far out, and the centre too.", "Densities of states are of both spins, and are converged to about 5%, except beside narrow peaks and in dips. Those at the Fermi level are averaged over about 0.1 eV, so beside a steep edge they take in its tail.", "The rest of the states lies in shells that aren't named, such as most elements' outer s, or in no orbital, as between the atoms. Most metals' empty p shells aren't projected on, so their neighbours' counts and shares take in part of that weight.", "These states are calculated without spin–orbit coupling, which would split Hf 5d."], "values": {"filled_shells": {"Hf 5d": {"electrons_per_atom": 3.1, "centre_eV": -3.15, "lower_mark_eV": -8.4, "upper_mark_eV": -0.6}, "Ru 4d": {"electrons_per_atom": 7.3, "centre_eV": -2.94, "lower_mark_eV": -5.9, "upper_mark_eV": -0.9}, "P 3p": {"electrons_per_atom": 3.5, "centre_eV": -5.25, "lower_mark_eV": -7.0, "upper_mark_eV": -2.0}}, "states_at_the_fermi_level_per_eV_per_atom": 0.59, "mean_states_per_eV_per_atom_in_ranges_from_the_fermi_level": {"−1.5 to 0 eV": 0.64, "−0.3 to 0 eV": 0.55, "0 to 0.3 eV": 0.48, "0 to 1.5 eV": 0.41}, "shares_at_the_fermi_level_percent": {"Ru 4d": 46, "Hf 5d": 37, "P 3p": 9, "the rest": 7}, "states_at_the_fermi_level_per_eV_per_atom_of_its_element": {"Hf 5d": 0.66, "Ru 4d": 0.83, "P 3p": 0.16}}, "structure": {"cell": {"a": 6.37, "b": 3.852, "c": 7.297}, "sites": [["Hf", "4c", 0.0238, 0.25, 0.1804], ["Ru", "4c", 0.1539, 0.25, 0.5602], ["P", "4c", 0.2734, 0.25, 0.8769]], "relaxed_in": "r²SCAN", "starting_structure": "a calculated one from the Alexandria database"}, "ground_state": {"method": "r²SCAN", "program": "our DFT code", "energy_above_hull_meV_per_atom": 0, "magnetic_order": "none"}, "notes_on_the_results": {"notes": ["Within 1.5 eV of the Fermi level the density of states, per eV and atom and averaged over about 0.1 eV, is highest (1.20) at the lower end of that range. Within 1.5 eV of the Fermi level it is lowest (0.11) at +0.90 eV."]}, "run_times": {"this_property": ["Our DFT code, r²SCAN single point with density of states (12 atoms, 270 k-points, 1,683-point k-mesh for the density of states): 27 s on 16 vCPUs (AMD EPYC)."]}}